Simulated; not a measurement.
{"formula": "CaRuO3", "space_group": "Cmcm", "property": "band gap and magnetic moments under pressure", "method": {"name": "r²SCAN, from cells of slightly less and more volume with the shape and atoms relaxed, at 0 K", "program": "dft", "known_error": "In our tests of r²SCAN on nine mostly stiff crystals without moments, the gap's dE/d ln V was on average 1.0 eV from the measured one and its dE/dP 7 meV per GPa, though a soft crystal's error per GPa can be many times that, and those tests say nothing of a magnet's slopes."}, "notes": ["The remaining notes are on the crystal's structure and ground state.", "r²SCAN can choose the wrong magnetic order, or give one to a crystal that really has none."], "caution": "Some of these results are doubtful; see the notes after them.", "values": {"gap_slope_with_pressure_meV_per_GPa": -1.0, "gap_slope_with_log_volume_eV": 0.17, "least_direct_gap_slope_with_log_volume_eV": 0.04, "log_moment_slope_with_log_volume": 0.5, "hydrostatic_bulk_modulus_GPa": 173}, "structure": {"cell": {"a": 3.132, "b": 9.772, "c": 7.289}, "sites": [["Ca", "4c", 0, 0.2499, 0.25], ["Ru", "4a", 0, 0, 0], ["O", "4c", 0, 0.929, 0.25], ["O", "8f", 0, 0.3728, 0.5514]], "relaxed_in": "r²SCAN", "starting_structure": "a calculated one from the Alexandria database"}, "ground_state": {"method": "r²SCAN", "program": "dft", "energy_above_hull_meV_per_atom": 0, "band_gap_eV": 0.39, "magnetic_order": "antiferromagnetic"}, "notes_on_the_results": {"notes": ["With 1% less and more volume (steps of 0.01 in ln V), and the shape and atoms relaxed, in the same magnetic order, the pressure changes by +1.77 and −1.69 GPa, which is a bulk modulus of 173 GPa. Each 1% of volume changes a by 0.27%, b by 0.49% and c by 0.24%.", "The r²SCAN gap changes by −2 meV when squeezed and by +2 meV when stretched, so dE/d ln V is 0.17 eV and dE/dP is −1.0 meV per GPa.", "The least direct gap changes by 0 meV when squeezed and by 0 meV when stretched, so its dE/d ln V is 0.04 eV and its dE/dP is −0.2 meV per GPa.", "The integral of the spin density's size, which is 0.32 μB per atom, changes by −0.50% when squeezed and by +0.49% when stretched, so d ln m/d ln V is 0.50.", "A slope of under 1 eV in the volume is within the method's error, so even its sign is unsure.", "The remaining notes are on the crystal's structure and ground state.", "Without a U, the gap in r²SCAN of a compound with moments on an open d shell can be several times too narrow.", "The ground state leaves out spin–orbit coupling, which is strong on Ru, and can change or remove the moments, and with them the order and any gap."]}, "run_times": {"this_property": ["r²SCAN relaxation in a fixed cell, 7 runs (20 atoms, 180 k-points, spin-polarised): from 12 s (1 step) to 28 s (4 steps) on 16 vCPUs (AMD EPYC), summing to 2.5 min.", "r²SCAN single point with band energies, 3 runs (20 atoms, 180 k-points, bands at 54 k-points, spin-polarised): 17 to 24 s each on 16 vCPUs (AMD EPYC), summing to 59 s.", "Together these used 56 vCPU-minutes."]}}